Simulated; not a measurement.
{"title": "Selective deposition: binding and first reactions of RuCp₂ [bis(cyclopentadienyl)ruthenium] on Cu₂O(100) with 5.6 bridging OH per nm² (a model of copper's native oxide)", "notation": "A star marks what is bound to the surface. Cp is cyclopentadienyl.", "series": [{"series": "Selective deposition: RuCp₂ [bis(cyclopentadienyl)ruthenium] on each surface", "what_changes": "the surface"}, {"series": "Selective deposition: each precursor on Cu₂O(100) with 5.6 bridging OH per nm² (a model of copper's native oxide)", "what_changes": "the precursor"}], "method": {"slab": "The slab was cut from the bulk crystal, with 4 planes of Cu, and an H on each outer O of both sides, so that every Cu is Cu(I) with two bonds. The whole slab was relaxed, and its lower half then held. Three anneals of 1.5 ps from 550 K in r²SCAN+rVV10 found no lower form. For this record DFT relaxed all but the 56 held atoms of the slab's 120 (Cu₆₄H₁₆O₄₀), in a periodic cell of 11.96 by 11.96 Å at 90° (1.43 nm²) that is 30 Å high.", "dft": "Plane-wave PAW DFT, with a cutoff of 540 eV (around which the plane waves fade out), the Γ point alone, Gaussian smearing of 0.01 eV and a dipole correction. Each gas is one molecule in a box, at the same cutoff. Structures were converged on r²SCAN+rVV10's own forces, to 0.03 eV/Å unless a doubt says otherwise, by our optimiser, in which a learned potential only chooses the next point. Each energy is then a single point with a search for lower electronic states, magnetic ones included. The values in HSE06-D3(BJ), optB88-vdW and rev-vdW-DF2 are such single points on r²SCAN+rVV10's structures, and not those methods' own minima or saddles. ωB97M-V was run only where r²SCAN+rVV10 gives the slab a gap of over 1.2 eV in all the states concerned.", "search_for_poses": "Poses of the whole molecule were proposed by the learned potential PET-MAD-S 1.6.0 and another learned potential, from 240 starts and by brief heating. DFT relaxed 6 of the lowest. The bound state is the lowest that stayed whole, of those and of the reactions' own starts, and a lower one may exist.", "search_for_reactions": "The sorts of reaction were chosen by rule, from the molecule's groups and the face's sites. Each was searched with the potential PET-MAD (PET-MAD-S 1.6, learned from r²SCAN without spin), with D3(BJ) added, from many docked starts at a few sites of each kind and from the lowest poses, by climbing from half-made bonds and by driving them. A second search with a learned potential proposed further paths. DFT followed the likeliest paths of the likeliest sorts, going by their tops and by how firmly their products are held. A product is its own path's, and a lower one may lie at another site. A saddle has a negative curvature in DFT, and was followed down on both sides. No barrier was searched for between the gas, the bound state and a path's own start. A lower path, or another reaction altogether, may exist.", "warnings": "The optimiser's points go through the program's interface for dynamics, which can warn of a trajectory's energy whenever the search jumps to an unrelated structure. A real change of electronic state at a given structure shows against its single point, and is then listed as a doubt.", "states": "All of these are r²SCAN+rVV10's, unless a key names another method. An atom's number is its place in the cell, and a bonded neighbour is any atom within about 1.3 times the sum of the covalent radii, which at a saddle can be a mere contact. Energies count from the surface before the step, with any arriving gas far away. An imaginary wavenumber is from DFT's curvature along a direction that the optimiser's model gave, so its size is a lower limit. A slab's gap and edges are those of the whole thin slab at its k-points, surface states and underside included, so they aren't the material's own. Where a molecule has no bound empty level, its LUMO is a state of its box. The dipole is the whole cell's, and is positive where its positive end is on top. Lists of vibrations hold the other atoms still, and so can give a smaller imaginary one. Positions are those of the molecule and the atoms that hold it, with the vacuum along +z."}, "known_errors": ["This method's transition states missed our check against measurements: r²SCAN+rVV10 put 18 of 19, mostly of small molecules on silicon and metals, lower against the gas than experiments do, and was off by 0.38 eV on average (76% of their mean size, or 3.7 decades in a rate at 250 °C), and rev-vdW-DF2 by 0.30 eV (59%). A second check judged r²SCAN+rVV10's mean errors by pass marks that we fixed beforehand. Its measurements are mostly of small molecules, and its desorptions mostly of weakly bound ones, near 200 K. The 55 free-energy barriers to desorption from metals were 22% off, mostly too high, which passes, but is no better than guessing one value for all (rev-vdW-DF2 was 30% off, mostly too low, and misses). Without Au and Ag r²SCAN+rVV10's error is 32%, which would miss. The 31 on bare oxides and graphite were 18% off, which passes (rev-vdW-DF2 was 29% off, and misses). The 20 prefactors of desorption were 1.5 decades off, mostly too high, which only just passes, but is no better than guessing one value for all. The 16 free-energy barriers to a first reaction on metals were 26% off, mostly too low, which misses (rev-vdW-DF2 was 26% off, mostly too low, and misses). The 14 free-energy barriers to a layer's decomposition on metals were 51% off, mostly too high, which misses, and is no better than guessing one value for all (rev-vdW-DF2 was 50% off, and misses). The worst was four times too high, in a perfect layer that left its fragments no free site, and 3 more layers gave no value. The 10 chances that a precursor reacts at a collision were 4.2 decades off, too high in 8, which misses, and is no better than guessing one value for all (rev-vdW-DF2 was 4.0 decades off, too high in 8, and misses). About half of those references are our estimates from the dose that saturates a face, whereas the calculation is for its best site. The 12 chances that H₂ or CH₄ reacts at a collision with a metal were 1.6 decades off, too high in 12, which passes (rev-vdW-DF2 was 1.0 decades off, too high in 10, and passes). The 43 full layers' densities were 27% off, which misses. On metals the outcome was right for 42 of 43 molecules that react on heating, and 18 of 27 that leave whole, which misses. Another 5 of its slowest cases hadn't ended. No rate was checked for a precursor of Mo, Ru or Hf, on a native oxide, or for any precursor on a layer.", "In r²SCAN+rVV10, 39 bound states moved by 0.02 eV on average (1% of the binding), and by 0.2 eV at most. The tops of 34 fastest reactions moved by 0.11 eV (11% of the barrier): four were lower by 0.1 to 0.5 eV, and three were higher, the worst by 0.8 and 1.2 eV. Once a slower reaction's top fell by 0.5 eV, which made it the fastest. Both searches share their potentials and their rules for sites, so they can miss the same path.", "Outside the rates, energies are electronic ones, extrapolated to no smearing, with no zero-point, thermal or entropy terms and no spin–orbit coupling. They hold for this slab and coverage, and the slab's size wasn't varied for this case.", "The face is one ideal slab, without steps, defects or impurities other than any that its description names, and it carries one such molecule in each cell.", "These are calculated steps on ideal slabs, and no forecast of whether or where a film grows, even where the methods agree. A rule that we built on such steps called 22 of 50 published cases of selective deposition rightly (44%), where always saying “no selectivity” gets 25."], "doubts": ["A real native oxide is disordered, can have Cu(II) at its top, and has the metal beneath it. This slab has none of those, and no Cu that lacks a bond."], "binding": {"value": {"quantity": "adsorption energy, which is negative where it binds. With its sign turned it's the barrier to desorption, if none lies in the way of adsorption", "eV": {"r²SCAN+rVV10": -0.9, "HSE06-D3(BJ)": -0.94, "optB88-vdW": -0.86, "rev-vdW-DF2": -0.66}, "agreement": "The slab's 4 methods with dispersion agree on the sign, and span 0.28 eV, or 31% of r²SCAN+rVV10's value."}, "relaxed_poses_above_the_lowest_in_r²SCAN+rVV10_eV": "0.00, 0.00, 0.00, 0.05, 0.05, 0.05. These are the relaxations' own energies, before any search for a lower magnetic state.", "held_by": "no bond or hydrogen bond, going by distances", "shortest_distances_Å": {"its H to the face's Cu": 2.48}, "states": {"the surface alone": {"bonded_neighbours_Å": {"Cu85": "O78 1.84, O101 1.85", "Cu94": "O73 1.84, O102 1.85"}, "bader_charges_e": {"Cu85": 0.59, "Cu94": 0.59}, "gap_eV": {"r²SCAN+rVV10": 1.15, "HSE06-D3(BJ)": 2.39}, "band_edges_from_the_vacuum_eV": {"r²SCAN+rVV10": {"highest_filled": -4.16, "lowest_empty": -3.0}, "HSE06-D3(BJ)": {"highest_filled": -4.9, "lowest_empty": -2.51}}, "dipole_e_Å": 0.01}, "the free molecule": {"bonded_neighbours_Å": {"Ru121": "10 C at 2.18 to 2.18", "H129": "C124 1.08", "H140": "C135 1.08"}, "bader_charges_e": {"Ru121": 0.66, "H129": 0.04, "H140": 0.04}, "homo_lumo_gap_eV": {"r²SCAN+rVV10": 4.29, "HSE06-D3(BJ)": 5.16}}, "the bound molecule": {"bonded_neighbours_Å": {"Cu85": "O78 1.85, O101 1.86, Cu69 2.76, Cu93 2.81, Cu61 2.83", "Cu94": "O73 1.84, O102 1.85, Cu62 2.76, Cu65 2.83", "Ru121": "10 C at 2.17 to 2.21", "H129": "C124 1.08", "H140": "C135 1.08"}, "bader_charges_e": {"Cu85": 0.58, "Cu94": 0.59, "Ru121": 0.63, "H129": 0.04, "H140": 0.05, "sum over the atoms from the gas": 0.0}, "gap_eV": {"r²SCAN+rVV10": 1.15, "HSE06-D3(BJ)": 2.39}, "dipole_e_Å": 0.39}}, "vibrations": {"method": "r²SCAN+rVV10, harmonic, with imaginary wavenumbers written as negative", "moving_atoms": "C10H10Ru", "zero_point_energy_less_the_reactants_eV": 0.02, "wavenumbers_per_cm": [3235, 3234, 3225, 3222, 3216, 3210, 3207, 3199, 3159, 3137, 1432, 1431, 1431, 1430, 1385, 1384, 1364, 1363, 1271, 1267, 1123, 1119, 1072, 1066, 1061, 1056, 1018, 1015, 1007, 1005, 910, 908, 898, 894, 864, 853, 849, 847, 833, 826, 826, 822, 819, 811, 606, 605, 600, 595, 449, 447, 389, 388, 382, 329, 162, 160, 76, 74, 52, 46, 43, 28, 24]}, "positions_Å": "Cu61 -1.53 5.97 11.85; Cu62 1.53 8.97 11.85; Cu65 1.49 5.96 11.85; Cu69 -4.51 5.98 11.87; O73 -0.02 5.95 12.90; O78 -2.96 8.97 12.92; Cu85 -3.07 7.35 13.79; Cu93 -3.00 4.54 13.89; Cu94 0.17 7.55 13.79; O101 -3.16 5.97 15.04; O102 0.44 8.93 14.99; Ru121 -1.28 7.50 17.92; C122 -3.10 8.27 18.83; C123 -3.35 8.01 17.45; C124 -2.48 8.85 16.69; C125 -1.69 9.62 17.60; C126 -2.08 9.26 18.92; H127 -3.60 7.79 19.66; H128 -4.07 7.31 17.05; H129 -2.44 8.91 15.61; H130 -0.95 10.36 17.33; H131 -1.66 9.66 19.84; C132 -0.61 5.74 19.02; C133 0.40 6.74 19.07; C134 0.85 7.00 17.74; C135 0.11 6.14 16.86; C136 -0.80 5.37 17.65; H137 -1.14 5.33 19.86; H138 0.77 7.22 19.96; H139 1.61 7.69 17.43; H140 0.25 6.07 15.79; H141 -1.46 4.60 17.28"}, "reactions": [{"sort": "scission of one of its C–H bonds", "equation": "RuCp₂ → C₁₀H₉Ru* + H*, by C–H scission, and then H₂O leaves to the gas, taking the face's OH with it (path 1 of 2)", "reacting_bonds": {"where_the_path's_search_began": "at a C bonded to two C, one H and one Ru, with the molecule's H brought to an OH bonded to two Cu, and its C to a Cu atom bonded to two O, across the bond between those", "bonds_to_form": ["H127–O97", "C122–Cu89"], "bonds_to_break": ["C122–H127"], "bonds_free_to_break_or_stay": ["O97–Cu89"]}, "outcome": "One saddle was found on the path. Another proposed path has a saddle 0.12 eV lower in r²SCAN+rVV10, but was passed over, as its product was poorer or its other stages higher or not found. The by-product was then taken away and the rest relaxed by DFT, with no saddle for its leaving searched for.", "doubts": ["Some of these results are doubtful; see the notes after them."], "values": [{"quantity": "barrier, from the bound molecule to the highest saddle", "eV": {"r²SCAN+rVV10": 1.54, "HSE06-D3(BJ)": 1.66, "optB88-vdW": 1.58, "rev-vdW-DF2": 1.48}, "agreement": "The slab's 4 methods with dispersion span 0.18 eV, or 12% of r²SCAN+rVV10's value."}, {"quantity": "energy of the highest saddle, from the reactants apart", "eV": {"r²SCAN+rVV10": 0.64, "HSE06-D3(BJ)": 0.72, "optB88-vdW": 0.72, "rev-vdW-DF2": 0.82}, "agreement": "The slab's 4 methods with dispersion agree on the sign, and span 0.18 eV, or 28% of r²SCAN+rVV10's value."}, {"quantity": "energy of the path's last minimum, from the reactants apart. It lies near or above the products apart, and no barrier between the two is known", "eV": {"r²SCAN+rVV10": 0.18, "HSE06-D3(BJ)": 0.3, "optB88-vdW": 0.3, "rev-vdW-DF2": 0.41}, "agreement": "The slab's 4 methods with dispersion agree on the sign, and span 0.23 eV, or 128% of r²SCAN+rVV10's value."}, {"quantity": "reaction energy with the by-product in the gas, from the reactants apart", "eV": {"r²SCAN+rVV10": -0.43, "HSE06-D3(BJ)": -0.48, "optB88-vdW": -0.3, "rev-vdW-DF2": -0.22}, "agreement": "The slab's 4 methods with dispersion agree on the sign, and span 0.26 eV, or 60% of r²SCAN+rVV10's value."}], "states": [{"state": "the path's start", "is": "a minimum", "energy_eV": -0.85, "lengths_Å": {"H127–O97": 2.54, "C122–Cu89": 4.37, "C122–H127": 1.08, "O97–Cu89": 1.84}, "bonded_neighbours_Å": {"Cu89": "O76 1.83, O97 1.84", "O97": "H113 0.97, Cu89 1.84, Cu81 1.85", "C122": "H127 1.08, C126 1.43, C123 1.43, Ru121 2.18", "H127": "C122 1.08"}, "bader_charges_e": {"Cu89": 0.59, "O97": -1.16, "C122": -0.13, "H127": 0.05, "sum over the atoms from the gas": 0.0}, "gap_eV": {"r²SCAN+rVV10": 1.15, "HSE06-D3(BJ)": 2.4}, "dipole_e_Å": 0.25}, {"state": "the saddle", "is": "a saddle", "energy_eV": 0.64, "lengths_Å": {"H127–O97": 1.33, "C122–Cu89": 1.95, "C122–H127": 1.35, "O97–Cu89": 2.69}, "angles_deg": {"C122–H127–O97": 172, "Cu89–O97–H127": 40, "H127–C122–Cu89": 66, "O97–Cu89–C122": 68}, "imaginary_wavenumber_per_cm": 1009, "bonded_neighbours_Å": {"Cu89": "O76 1.86, C122 1.95, Cu88 2.60, Cu83 2.79, Cu64 2.81", "O97": "H113 0.97, Cu81 1.83", "C122": "H127 1.35, C123 1.45, C126 1.46, Cu89 1.95, Ru121 2.20", "H127": "C122 1.35"}, "bader_charges_e": {"Cu89": 0.55, "O97": -1.17, "C122": -0.43, "H127": 0.42, "sum over the atoms from the gas": 0.06}, "gap_eV": {"r²SCAN+rVV10": 1.15, "HSE06-D3(BJ)": 2.38}, "dipole_e_Å": 0.21}, {"state": "the path's end", "is": "a minimum", "energy_eV": 0.18, "lengths_Å": {"H127–O97": 1.0, "C122–Cu89": 1.86, "C122–H127": 2.57, "O97–Cu89": 2.96}, "bonded_neighbours_Å": {"Cu89": "O76 1.86, C122 1.86, Cu83 2.59, Cu88 2.63, Cu64 2.77", "O97": "H113 0.98, H127 1.00, Cu81 1.87", "C122": "C126 1.45, C123 1.45, Cu89 1.86, Ru121 2.23", "H127": "O97 1.00"}, "bader_charges_e": {"Cu89": 0.42, "O97": -1.19, "C122": -0.33, "H127": 0.59, "sum over the atoms from the gas": 0.17}, "gap_eV": {"r²SCAN+rVV10": 1.13, "HSE06-D3(BJ)": 2.35}, "dipole_e_Å": 0.2, "other_bonds_since_the_reactants": "Cu83–Cu89 formed"}, {"state": "the product without its by-product", "bonded_neighbours_Å": {"Cu89": "O76 1.89, C122 1.95, Cu81 2.43, Cu65 2.65, Cu57 2.72", "C122": "C126 1.45, C123 1.46, Cu81 1.92, Cu89 1.95, Ru121 2.26"}, "bader_charges_e": {"Cu89": 0.46, "C122": -0.38}, "gap_eV": {"r²SCAN+rVV10": 1.17, "HSE06-D3(BJ)": 2.41}, "dipole_e_Å": 0.33}], "vibrations_at_its_top": {"method": "r²SCAN+rVV10, harmonic, with imaginary wavenumbers written as negative", "moving_atoms": "C10H11ORu", "zero_point_energy_less_the_reactants_eV": -0.17, "wavenumbers_per_cm": [3613, 3236, 3226, 3224, 3223, 3212, 3209, 3209, 3201, 3141, 1438, 1434, 1434, 1414, 1381, 1377, 1374, 1357, 1288, 1272, 1153, 1123, 1122, 1071, 1068, 1064, 1055, 1028, 1018, 1014, 1012, 906, 898, 893, 888, 861, 851, 849, 843, 832, 830, 825, 819, 817, 815, 646, 620, 593, 578, 530, 457, 433, 417, 413, 407, 378, 348, 298, 190, 181, 169, 138, 118, 70, 46, 28, 19, 15, -1016]}, "positions_Å": {"the saddle": "Cu64 1.47 3.00 11.90; O76 2.95 3.05 12.98; Cu81 3.37 7.45 13.92; Cu83 3.06 1.45 13.88; Cu88 -0.27 4.31 13.84; Cu89 2.26 4.07 14.37; O97 3.74 6.17 15.18; H113 4.50 5.62 14.95; Ru121 1.99 5.66 18.09; C122 1.68 4.74 16.11; C123 0.56 5.60 16.47; C124 -0.07 5.10 17.65; C125 0.64 3.94 18.07; C126 1.72 3.72 17.15; H127 2.76 5.38 15.62; H128 0.26 6.48 15.92; H129 -0.93 5.53 18.14; H130 0.41 3.33 18.93; H131 2.44 2.92 17.21; C132 3.34 7.37 18.11; C133 4.05 6.20 18.55; C134 3.42 5.73 19.74; C135 2.32 6.59 20.03; C136 2.28 7.61 19.03; H137 3.58 7.94 17.23; H138 4.90 5.76 18.05; H139 3.72 4.86 20.31; H140 1.65 6.49 20.87; H141 1.56 8.41 18.97", "the product without its by-product": "Cu57 4.47 6.00 11.92; Cu65 1.48 5.99 11.80; O76 3.01 3.17 12.96; Cu81 2.93 7.26 14.12; Cu89 2.83 4.86 13.78; Ru121 2.98 7.43 17.06; C122 2.74 5.87 15.44; C123 1.55 5.95 16.27; C124 1.88 5.62 17.62; C125 3.29 5.37 17.67; C126 3.81 5.54 16.36; H128 0.56 6.19 15.92; H129 1.20 5.58 18.45; H130 3.85 5.10 18.55; H131 4.85 5.42 16.08; C132 3.85 9.39 16.61; C133 4.58 8.78 17.67; C134 3.67 8.58 18.75; C135 2.39 9.08 18.36; C136 2.50 9.59 17.03; H137 4.28 9.66 15.65; H138 5.62 8.50 17.63; H139 3.90 8.13 19.70; H140 1.49 9.08 18.96; H141 1.74 10.12 16.48"}, "notes_on_the_results": {"doubts": ["Its by-product was taken away and the rest relaxed. A short scan of any bond that held it met nothing harder than the reaction itself, but no saddle was searched for, so the rate is an upper limit."]}}, {"sort": "scission of one of its C–H bonds", "equation": "RuCp₂ → C₁₀H₉Ru* + H*, by C–H scission (path 2 of 2)", "reacting_bonds": {"where_the_path's_search_began": "at a C bonded to two C, one H and one Ru, with the molecule's H brought to an OH bonded to two Cu, and its C to a Cu atom bonded to two O, across the bond between those", "bonds_to_form": ["H128–O102", "C123–Cu86"], "bonds_to_break": ["C123–H128"], "bonds_free_to_break_or_stay": ["O102–Cu86"]}, "outcome": "One saddle was found on the path. The product has a lower form, which a learned potential found and DFT relaxed, and the way to it wasn't calculated. The reaction energy is that form's.", "values": [{"quantity": "barrier, from the bound molecule to the highest saddle", "eV": {"r²SCAN+rVV10": 1.65, "HSE06-D3(BJ)": 1.92, "optB88-vdW": 1.68, "rev-vdW-DF2": 1.56}, "agreement": "The slab's 4 methods with dispersion span 0.36 eV, or 22% of r²SCAN+rVV10's value."}, {"quantity": "energy of the highest saddle, from the reactants apart", "eV": {"r²SCAN+rVV10": 0.75, "HSE06-D3(BJ)": 0.98, "optB88-vdW": 0.82, "rev-vdW-DF2": 0.9}, "agreement": "The slab's 4 methods with dispersion agree on the sign, and span 0.23 eV, or 31% of r²SCAN+rVV10's value."}, {"quantity": "reaction energy with all the products on the surface, from the reactants apart", "eV": {"r²SCAN+rVV10": -0.98, "HSE06-D3(BJ)": -0.95, "optB88-vdW": -0.8, "rev-vdW-DF2": -0.68}, "agreement": "The slab's 4 methods with dispersion agree on the sign, and span 0.30 eV, or 31% of r²SCAN+rVV10's value."}], "states": [{"state": "the saddle", "is": "a saddle", "energy_eV": 0.75, "lengths_Å": {"H128–O102": 1.3, "C123–Cu86": 2.01, "C123–H128": 1.34, "O102–Cu86": 3.01}, "angles_deg": {"C123–H128–O102": 162, "Cu86–O102–H128": 41, "H128–C123–Cu86": 79, "O102–Cu86–C123": 59}, "imaginary_wavenumber_per_cm": 1156, "bonded_neighbours_Å": {"Cu86": "O75 1.95, C123 2.01, Cu94 2.51, Cu70 2.64, Cu62 2.81", "O102": "H118 0.97, Cu94 1.94", "C123": "H128 1.34, C122 1.45, C124 1.46, Cu86 2.01, Ru121 2.19", "H128": "C123 1.34"}, "bader_charges_e": {"Cu86": 0.48, "O102": -1.19, "C123": -0.44, "H128": 0.45, "sum over the atoms from the gas": 0.06}, "gap_eV": {"r²SCAN+rVV10": 0.96, "HSE06-D3(BJ)": 2.07}, "dipole_e_Å": -0.01}, {"state": "the settled product", "bonded_neighbours_Å": {"Cu86": "O75 1.88, C123 1.94, Cu94 2.43, Cu70 2.66, Cu62 2.70", "O102": "H118 0.96, H128 0.98", "C123": "C124 1.46, C122 1.46, Cu94 1.93, Cu86 1.94, Ru121 2.24", "H128": "O102 0.98"}, "bader_charges_e": {"Cu86": 0.46, "O102": -1.21, "C123": -0.39, "H128": 0.62}, "gap_eV": {"r²SCAN+rVV10": 1.16, "HSE06-D3(BJ)": 2.4}, "dipole_e_Å": 0.4}]}, {"sort": "exchange of its C₅H₅ with the face's O–H", "equation": "O–H* + RuCp₂ → O–Ru(C₅H₅)* + CpH", "reacting_bonds": {"where_the_path's_search_began": "at an OH bonded to two Cu, with that group's own hydrogen", "bonds_to_form": ["H118–C133", "Ru121–O102"], "bonds_to_break": ["O102–H118"], "bonds_free_to_break_or_stay": ["Ru121–C132", "Ru121–C133", "Ru121–C134", "Ru121–C135", "Ru121–C136"]}, "outcome": "One saddle was found on the path.", "values": [{"quantity": "barrier, from the bound molecule to the highest saddle", "eV": {"r²SCAN+rVV10": 2.15, "HSE06-D3(BJ)": 2.42, "optB88-vdW": 2.01, "rev-vdW-DF2": 2.04}, "agreement": "The slab's 4 methods with dispersion span 0.41 eV, or 19% of r²SCAN+rVV10's value."}, {"quantity": "energy of the highest saddle, from the reactants apart", "eV": {"r²SCAN+rVV10": 1.25, "HSE06-D3(BJ)": 1.48, "optB88-vdW": 1.15, "rev-vdW-DF2": 1.39}, "agreement": "The slab's 4 methods with dispersion agree on the sign, and span 0.33 eV, or 26% of r²SCAN+rVV10's value."}, {"quantity": "reaction energy with all the products on the surface, from the reactants apart", "eV": {"r²SCAN+rVV10": 0.49, "HSE06-D3(BJ)": 0.87, "optB88-vdW": 0.44, "rev-vdW-DF2": 0.7}, "agreement": "The slab's 4 methods with dispersion agree on the sign, and span 0.43 eV, or 88% of r²SCAN+rVV10's value."}, {"quantity": "reaction energy with the by-product in the gas, from the reactants apart", "eV": {"r²SCAN+rVV10": 1.32, "HSE06-D3(BJ)": 1.66, "optB88-vdW": 1.21, "rev-vdW-DF2": 1.42}, "agreement": "The slab's 4 methods with dispersion agree on the sign, and span 0.45 eV, or 34% of r²SCAN+rVV10's value."}, {"quantity": "desorption energy of the by-product, which includes the surface's relaxation afterwards, with no barrier searched for", "eV": {"r²SCAN+rVV10": 0.83, "HSE06-D3(BJ)": 0.79, "optB88-vdW": 0.76, "rev-vdW-DF2": 0.72}, "agreement": "The slab's 4 methods with dispersion agree on the sign, and span 0.11 eV, or 13% of r²SCAN+rVV10's value."}], "states": [{"state": "the saddle", "is": "a saddle", "energy_eV": 1.25, "lengths_Å": {"H118–C133": 1.32, "Ru121–O102": 2.23, "O102–H118": 1.27, "Ru121–C132": 2.62, "Ru121–C133": 2.9, "Ru121–C134": 2.63, "Ru121–C135": 2.26, "Ru121–C136": 2.26}, "angles_deg": {"O102–H118–C133": 152, "Ru121–C133–H118": 62, "H118–O102–Ru121": 90, "C132–Ru121–O102": 74, "C133–Ru121–O102": 57, "C134–Ru121–O102": 74, "C135–Ru121–O102": 106, "C136–Ru121–O102": 106}, "imaginary_wavenumber_per_cm": 1087, "bonded_neighbours_Å": {"O102": "Cu86 1.84, Cu94 1.84, Ru121 2.23", "H118": "C133 1.32", "Ru121": "C124 2.12, C123 2.12, C122 2.15, C125 2.15, C126 2.16, C136 2.26, C135 2.26, O102 2.23", "C132": "H137 1.08, C136 1.40, C133 1.46", "C133": "H138 1.09, H118 1.32, C134 1.46, C132 1.46", "C134": "H139 1.08, C135 1.40, C133 1.46", "C135": "H140 1.08, C134 1.40, C136 1.44, Ru121 2.26", "C136": "H141 1.08, C132 1.40, C135 1.44, Ru121 2.26"}, "bader_charges_e": {"O102": -1.11, "H118": 0.38, "Ru121": 0.79, "C132": -0.09, "C133": -0.17, "C134": -0.09, "C135": -0.12, "C136": -0.12}, "gap_eV": {"r²SCAN+rVV10": 1.15, "HSE06-D3(BJ)": 2.37}, "dipole_e_Å": 0.25}, {"state": "the path's end", "is": "a minimum", "energy_eV": 0.49, "lengths_Å": {"H118–C133": 1.09, "Ru121–O102": 2.11, "O102–H118": 2.33, "Ru121–C132": 2.23, "Ru121–C133": 2.73, "Ru121–C134": 2.23, "Ru121–C135": 2.14, "Ru121–C136": 2.14}, "bonded_neighbours_Å": {"O102": "Cu94 1.81, Cu86 1.81, Ru121 2.11", "H118": "C133 1.09", "Ru121": "O102 2.11, 9 C at 2.14 to 2.26", "C132": "H137 1.08, C136 1.41, C133 1.51, Ru121 2.23", "C133": "H118 1.09, H138 1.10, C134 1.51, C132 1.51", "C134": "H139 1.08, C135 1.41, C133 1.51, Ru121 2.23", "C135": "H140 1.08, C134 1.41, C136 1.43, Ru121 2.14", "C136": "H141 1.08, C132 1.41, C135 1.43, Ru121 2.14"}, "bader_charges_e": {"O102": -1.1, "H118": 0.02, "Ru121": 0.92, "C132": -0.11, "C133": 0.06, "C134": -0.11, "C135": -0.11, "C136": -0.11}, "gap_eV": {"r²SCAN+rVV10": 1.12, "HSE06-D3(BJ)": 2.32}, "dipole_e_Å": 0.63}, {"state": "the surface after the step", "is": "a minimum", "lengths_Å": {"Ru121–O102": 1.96}, "bonded_neighbours_Å": {"O102": "Cu94 1.80, Cu86 1.80, Ru121 1.96", "Ru121": "O102 1.96, C123 2.10, C122 2.12, C124 2.12, C126 2.20, C125 2.20, Cu85 2.78, Cu95 2.79"}, "bader_charges_e": {"O102": -1.05, "Ru121": 0.62}, "gap_eV": {"r²SCAN+rVV10": 1.13, "HSE06-D3(BJ)": 2.34}, "band_edges_from_the_vacuum_eV": {"r²SCAN+rVV10": {"highest_filled": -4.05, "lowest_empty": -2.92}, "HSE06-D3(BJ)": {"highest_filled": -4.72, "lowest_empty": -2.38}}, "dipole_e_Å": 0.07, "other_bonds_since_the_reactants": "Cu85–Ru121 and Cu95–Ru121 formed"}]}, {"sort": "scission of its Ru–C₅H₅ bond", "equation": "RuCp₂ → Ru(C₅H₅)* + C₅H₅*", "reacting_bonds": {"where_the_path's_search_began": "with the molecule's Ru brought to an OH bonded to two Cu, and its C to a Cu atom bonded to two O, across the bond between those", "bonds_to_form": ["Ru121–O97", "C122–Cu89"], "bonds_to_break": ["Ru121–C122", "Ru121–C123", "Ru121–C124", "Ru121–C125", "Ru121–C126"], "bonds_free_to_break_or_stay": ["O97–Cu89"]}, "outcome": "4 saddles were found on the path. The product has a lower form, which a learned potential found and DFT relaxed, and the way to it wasn't calculated. The reaction energy is that form's.", "values": [{"quantity": "barrier, from the bound molecule to the highest saddle", "eV": {"r²SCAN+rVV10": 2.68, "HSE06-D3(BJ)": 3.03, "optB88-vdW": 2.62, "rev-vdW-DF2": 2.73}, "agreement": "The slab's 4 methods with dispersion span 0.41 eV, or 15% of r²SCAN+rVV10's value."}, {"quantity": "energy of the highest saddle, from the reactants apart", "eV": {"r²SCAN+rVV10": 1.78, "HSE06-D3(BJ)": 2.09, "optB88-vdW": 1.76, "rev-vdW-DF2": 2.07}, "agreement": "The slab's 4 methods with dispersion agree on the sign, and span 0.33 eV, or 19% of r²SCAN+rVV10's value."}, {"quantity": "reaction energy with all the products on the surface, from the reactants apart", "eV": {"r²SCAN+rVV10": 1.49, "HSE06-D3(BJ)": 1.84, "optB88-vdW": 1.57, "rev-vdW-DF2": 1.88}, "agreement": "The slab's 4 methods with dispersion agree on the sign, and span 0.39 eV, or 26% of r²SCAN+rVV10's value."}], "notes": ["HSE06-D3(BJ)'s values are less sure, since the program warned of saddle 1 (unconfirmed state)."], "states": [{"state": "saddle 4", "is": "a saddle", "energy_eV": 1.78, "lengths_Å": {"Ru121–O97": 2.17, "C122–Cu89": 1.99, "Ru121–C122": 2.97, "Ru121–C123": 3.77, "Ru121–C124": 4.23, "Ru121–C125": 3.91, "Ru121–C126": 3.13, "O97–Cu89": 2.35}, "angles_deg": {"C122–Ru121–O97": 76, "C123–Ru121–O97": 96, "C124–Ru121–O97": 104, "C125–Ru121–O97": 94, "C126–Ru121–O97": 76, "Cu89–O97–Ru121": 69, "Ru121–C122–Cu89": 59, "O97–Cu89–C122": 95}, "imaginary_wavenumber_per_cm": 28, "bonded_neighbours_Å": {"Cu89": "O76 1.95, C122 1.99, Ru121 2.57, Cu88 2.63, Cu83 2.64", "O97": "H113 0.96, Cu81 1.84, Ru121 2.17", "Ru121": "C134 2.11, C133 2.11, C132 2.15, C135 2.15, C136 2.16, O97 2.17, Cu89 2.57, Cu88 2.72, Cu94 2.96", "C122": "H127 1.11, C126 1.46, C123 1.46, Cu89 1.99", "C123": "H128 1.08, C124 1.37, C122 1.46", "C124": "H129 1.08, C123 1.37, C125 1.44", "C125": "H130 1.08, C126 1.37, C124 1.44", "C126": "H131 1.08, C125 1.37, C122 1.46"}, "bader_charges_e": {"Cu89": 0.52, "O97": -1.18, "Ru121": 0.6, "C122": -0.23, "C123": -0.1, "C124": -0.07, "C125": -0.06, "C126": -0.06, "sum over the atoms from the gas": 0.03}, "gap_eV": {"r²SCAN+rVV10": 1.11, "HSE06-D3(BJ)": 2.27}, "dipole_e_Å": -0.04, "other_bonds_since_the_reactants": "Cu88–Ru121 and Cu94–Ru121 formed"}, {"state": "the settled product", "bonded_neighbours_Å": {"Cu89": "O76 1.90, C122 1.97, Cu83 2.50, Cu84 2.73", "O97": "H113 0.98, Cu81 1.85, Ru121 2.07", "Ru121": "O97 2.07, C133 2.11, C134 2.11, C132 2.13, C135 2.14, C136 2.16, Cu94 2.64, Cu88 2.65", "C122": "H127 1.09, C123 1.44, C126 1.46, Cu89 1.97", "C123": "H128 1.08, C124 1.38, C122 1.44", "C124": "H129 1.08, C123 1.38, C125 1.42", "C125": "H130 1.08, C126 1.39, C124 1.42", "C126": "H131 1.08, C125 1.39, C122 1.46"}, "bader_charges_e": {"Cu89": 0.53, "O97": -1.18, "Ru121": 0.6, "C122": -0.2, "C123": -0.09, "C124": -0.05, "C125": -0.08, "C126": -0.13}, "gap_eV": {"r²SCAN+rVV10": 1.11, "HSE06-D3(BJ)": 2.29}, "dipole_e_Å": -0.15}]}], "rates": {"about": "Rates are by transition-state theory, from each named method's energies on r²SCAN+rVV10's structures, with a value for each temperature. The spread is the range of the methods' logarithms. rev-vdW-DF2 and optB88-vdW are close kin, so their agreement shows little. Gases are ideal, with their translation, rigid rotation, symmetry number and spin. Calculated vibrations are r²SCAN+rVV10's harmonic ones, of the whole molecule and of the surface's light atoms that it engages. A small imaginary one counts as real, and any under 50 cm⁻¹ is raised to that. Estimated vibrations come from a rule of ours, which turns a gas's rigid motions into soft vibrations and is fitted to calculated ones, so their prefactors are only typical ones. On 919 calculated states, most of them outside that fit, it misses the free energy's thermal part by 12% on average (about 13-fold in a rate at 280 °C), and by far more with bulky ligands, so it's shifted to match a like calculated state where there is one. Every site is taken to cover 0.2 nm², to match the calculated one, to ignore its neighbours and to trap each molecule that strikes it while it's empty. Desorption follows from that by detailed balance. “At once” marks a constant over kT/h, about 10¹³ s⁻¹, where this theory fails and no spread is given. A reaction's rate is how fast an unreacted site is converted for good, if that were its only reaction. A product can fall back until its by-product leaves, or until a further step uses it up, which is assumed to take a second. Only the time that a site spends unreacted is counted, so a rate can exceed that step's. The rate includes the wait for a molecule, so it can't exceed the collisions, and methods that all reach that limit may still differ on the barrier. Tunnelling, other conformers and a weakly bound molecule's free gliding are left out, so the spread isn't the whole error. These are single steps on an ideal face, and not rates of growth.", "celsius": [150, 250, 350, 450], "gas_pressure_Pa": 10, "log10_collisions_with_a_site_per_second": [4.2, 4.2, 4.1, 4.1], "the_whole_molecule": {"vibrations": "calculated", "entropy_of_adsorption_J_per_mol_K_at_250_C_and_1_bar": -160, "desorption": {"log10_prefactor_per_second_at_250_C": 16.3, "arrhenius_activation_energy_eV_at_250_C": {"r²SCAN+rVV10": 0.79, "rev-vdW-DF2": 0.55, "optB88-vdW": 0.76, "HSE06-D3(BJ)": 0.83}, "log10_rate_constant_per_second": {"r²SCAN+rVV10": [6.9, 8.7, 9.9, 10.8], "rev-vdW-DF2": [9.7, 11.0, 11.8, 12.4], "optB88-vdW": [7.3, 9.0, 10.2, 11.0], "HSE06-D3(BJ)": [6.4, 8.3, 9.6, 10.5], "spread": [3.3, 2.7, 2.2, 1.9]}}, "log10_share_of_sites_taken_if_it_did_not_react": {"r²SCAN+rVV10": [-2.6, -4.5, -5.8, -6.6], "rev-vdW-DF2": [-5.5, -6.8, -7.7, -8.3], "optB88-vdW": [-3.1, -4.9, -6.0, -6.9], "HSE06-D3(BJ)": [-2.1, -4.1, -5.4, -6.4], "spread": [3.4, 2.7, 2.3, 1.9]}}, "reactions": [{"equation": "RuCp₂ → C₁₀H₉Ru* + H*, by C–H scission, and then H₂O leaves to the gas, taking the face's OH with it (path 1 of 2)", "vibrations": "calculated", "over_its_transition_state_from_the_bound_molecule": {"log10_prefactor_per_second_at_250_C": 12.8, "arrhenius_activation_energy_eV_at_250_C": {"r²SCAN+rVV10": 1.39, "rev-vdW-DF2": 1.33, "optB88-vdW": 1.43, "HSE06-D3(BJ)": 1.51}, "log10_rate_constant_per_second": {"r²SCAN+rVV10": [-3.8, -0.6, 1.5, 3.1], "rev-vdW-DF2": [-3.1, -0.1, 2.0, 3.5], "optB88-vdW": [-4.3, -1.0, 1.2, 2.8], "HSE06-D3(BJ)": [-1.8, 0.5, 2.2]}}, "log10_reverse_rate_constant_per_second": {"r²SCAN+rVV10": [9.3, 10.1, 10.6, 11.0], "rev-vdW-DF2": [9.9, 10.5, 11.0, 11.3], "optB88-vdW": [9.9, 10.5, 11.0, 11.3], "HSE06-D3(BJ)": [9.8, 10.4, 10.9, 11.3], "spread": [0.6, 0.4, 0.4, 0.3]}, "log10_chance_that_a_colliding_molecule_reacts_before_it_leaves": {"r²SCAN+rVV10": [-10.7, -9.3, -8.4], "rev-vdW-DF2": [-12.8, -11.1, -9.9, -8.9], "optB88-vdW": [-11.6, -10.1, -9.0, -8.2], "HSE06-D3(BJ)": [-11.6, -10.1, -9.1, -8.3]}, "log10_rate_per_site_per_second_if_it_were_the_only_reaction": {"r²SCAN+rVV10": [-6.4, -5.2, -4.3, -3.6], "rev-vdW-DF2": [-8.6, -6.9, -5.7, -4.8], "optB88-vdW": [-7.3, -5.9, -4.9, -4.1], "HSE06-D3(BJ)": [-7.4, -4.9, -4.1]}}, {"equation": "RuCp₂ → C₁₀H₉Ru* + H*, by C–H scission (path 2 of 2)", "note": "By r²SCAN+rVV10 at 450 °C its product mostly falls back, so its rate rests on the assumed further step, and would be higher if that is quicker.", "vibrations": "calculated", "over_its_transition_state_from_the_bound_molecule": {"log10_prefactor_per_second_at_250_C": 13.0, "log10_rate_constant_per_second": {"r²SCAN+rVV10": [-5.0, -1.6, 0.7, 2.5], "rev-vdW-DF2": [-4.0, -0.8, 1.4, 3.1], "optB88-vdW": [-5.4, -1.9, 0.5, 2.3], "HSE06-D3(BJ)": [-8.2, -4.2, -1.4, 0.6], "spread": [4.2, 3.4, 2.8, 2.5]}}, "log10_rate_per_site_per_second_if_it_were_the_only_reaction": {"rev-vdW-DF2": [-9.5, -7.6, -7.5, -8.1], "optB88-vdW": [-8.4, -6.7, -6.5, -7.2], "HSE06-D3(BJ)": [-10.4, -8.3, -6.8, -6.3]}}, {"equation": "O–H* + RuCp₂ → O–Ru(C₅H₅)* + CpH", "vibrations": "calculated and estimated", "over_its_transition_state_from_the_bound_molecule": {"log10_prefactor_per_second_at_250_C": 12.8, "log10_rate_constant_per_second": {"r²SCAN+rVV10": [-11.1, -6.5, -3.4, -1.2], "rev-vdW-DF2": [-9.8, -5.5, -2.6, -0.5], "optB88-vdW": [-9.4, -5.2, -2.3, -0.2], "HSE06-D3(BJ)": [-14.3, -9.1, -5.6, -3.0], "spread": [4.9, 3.9, 3.3, 2.8]}}, "log10_rate_per_site_per_second_if_it_were_the_only_reaction": {"r²SCAN+rVV10": [-13.7, -11.0, -9.2, -7.8], "rev-vdW-DF2": [-15.3, -12.3, -10.3, -8.8], "optB88-vdW": [-12.5, -10.0, -8.3, -7.1], "HSE06-D3(BJ)": [-16.5, -13.2, -11.0, -9.4], "spread": [4.0, 3.2, 2.7, 2.3]}}, {"equation": "RuCp₂ → Ru(C₅H₅)* + C₅H₅*", "note": "By r²SCAN+rVV10 at 150 °C its product mostly falls back, so its rate rests on the assumed further step, and would be higher if that is quicker.", "vibrations": "calculated and estimated", "over_its_transition_state_from_the_bound_molecule": {"log10_prefactor_per_second_at_250_C": 12.8, "log10_rate_constant_per_second": {"r²SCAN+rVV10": [-18.0, -12.2, -8.2], "rev-vdW-DF2": [-18.6, -12.6, -8.5, -5.6], "optB88-vdW": [-17.4, -11.6, -4.9], "HSE06-D3(BJ)": [-22.2, -15.5, -11.0]}}, "log10_rate_per_site_per_second_if_it_were_the_only_reaction": {"r²SCAN+rVV10": [-31.4, -27.9, -25.5, -23.7], "rev-vdW-DF2": [-36.0, -31.6, -28.6, -26.4], "optB88-vdW": [-32.3, -28.6, -26.1, -24.2], "HSE06-D3(BJ)": [-35.5, -31.2, -28.3, -26.1], "spread": [4.6, 3.7, 3.1, 2.7]}}]}, "run_times": ["placing of the adsorbate's starts, by geometry alone: 5 s on 4 vCPUs (AMD EPYC).", "relaxations with a learned potential, and not DFT, 2 runs (141 atoms): 1 to 47 s each on one shared H100.", "anneals by molecular dynamics, and relaxations with a learned potential, and not DFT, 5 runs (130 to 141 atoms): 40 to 58 s each on one shared H100.", "search for poses with the learned potential PET-MAD-S 1.6.0 and D3 (141 atoms): 1,535 s on 16 vCPUs (AMD EPYC).", "r²SCAN+rVV10 relaxation, with the learned potential PET-MAD choosing the steps, 16 runs (120 to 141 atoms): 49 to 456 s each on 16 vCPUs (AMD EPYC).", "r²SCAN+rVV10 single point, with a search for lower electronic states, 29 runs (120 to 141 atoms): 109 to 543 s each on 16 vCPUs (AMD EPYC).", "r²SCAN+rVV10 relaxation of a molecule in the DFT code, with the learned potential PET-MAD choosing the steps, 3 runs (3 to 21 atoms): 20 to 28 s each on 8 vCPUs (AMD EPYC).", "r²SCAN+rVV10 single point of a molecule in the DFT code, with a search for lower electronic states, 3 runs (3 to 21 atoms): 15 to 63 s each on 8 vCPUs (AMD EPYC).", "search for the step's paths with the learned potential PET-MAD and D3(BJ), 3 runs (141 atoms): 3,839 to 10,558 s each on 16 vCPUs (AMD EPYC).", "first guesses at the step's saddles with the learned potential PET-MAD and D3(BJ), 3 runs (141 atoms): 324 to 613 s each on 16 vCPUs (AMD EPYC, Intel Xeon).", "searches for saddles and their ends with a learned potential, and not DFT, 9 runs (141 atoms): 22 to 300 s each on one shared H100.", "turning groups about their bonds, with no energies, 3 runs: 1 to 2 s each on 4 vCPUs (AMD EPYC).", "checks of the proposed structures with the learned potential PET-MAD and D3(BJ), 3 runs (141 atoms): 215 to 1,820 s each on 8 vCPUs (AMD EPYC, Intel Xeon).", "r²SCAN+rVV10 search for saddles and their ends in the DFT code, with the learned potential PET-MAD choosing the steps, 4 runs (141 atoms): 905 to 10,144 s each on 16 vCPUs (AMD EPYC).", "rev-vdW-DF2 single point of a molecule in the DFT code, with a search for lower electronic states, 3 runs (3 to 21 atoms): 18 to 24 s each on 8 vCPUs (AMD EPYC).", "optB88-vdW single point of a molecule in the DFT code, with a search for lower electronic states, 3 runs (3 to 21 atoms): 16 to 28 s each on 8 vCPUs (AMD EPYC).", "HSE06-D3(BJ) single point of a molecule in the DFT code, with a search for lower electronic states (21 atoms): 12 s on one H200.", "HSE06-D3(BJ) single point of a molecule in the DFT code, with a search for lower electronic states, 2 runs (3 to 11 atoms): 21 to 24 s each on 8 vCPUs (AMD EPYC).", "rev-vdW-DF2 single point, with a search for lower electronic states, 4 runs (120 to 141 atoms): 61 to 113 s each on 16 vCPUs (AMD EPYC).", "optB88-vdW single point, with a search for lower electronic states, 4 runs (120 to 141 atoms): 51 to 136 s each on 16 vCPUs (AMD EPYC).", "HSE06-D3(BJ) single point, with a search for lower electronic states, 3 runs (120 to 141 atoms): 22 to 32 s each on one H200.", "rev-vdW-DF2 single points on 4 structures in the DFT code, with a search for lower electronic states (141 atoms): 316 s on 16 vCPUs (AMD EPYC).", "optB88-vdW single points on 4 structures in the DFT code, with a search for lower electronic states (141 atoms): 311 s on 16 vCPUs (AMD EPYC).", "HSE06-D3(BJ) single points on 4 structures in the DFT code, with a search for lower electronic states (141 atoms): 112 s on one H200.", "rev-vdW-DF2 single points on 3 structures in the DFT code, with a search for lower electronic states, 2 runs (141 atoms): 208 to 289 s each on 16 vCPUs (AMD EPYC).", "optB88-vdW single points on 3 structures in the DFT code, with a search for lower electronic states, 2 runs (141 atoms): 271 to 290 s each on 16 vCPUs (AMD EPYC).", "HSE06-D3(BJ) single points on 3 structures in the DFT code, with a search for lower electronic states, 2 runs (141 atoms): 70 to 75 s each on one H200.", "HSE06-D3(BJ) single point, with a search for lower electronic states, 2 runs (138 to 141 atoms): 26 to 33 s each on one H100.", "rev-vdW-DF2 single points on 6 structures in the DFT code, with a search for lower electronic states (141 atoms): 719 s on 16 vCPUs (AMD EPYC).", "optB88-vdW single points on 6 structures in the DFT code, with a search for lower electronic states (141 atoms): 559 s on 16 vCPUs (AMD EPYC).", "HSE06-D3(BJ) single points on 6 structures in the DFT code, with a search for lower electronic states (141 atoms): 197 s on one H200.", "r²SCAN+rVV10 force constants by finite differences in the DFT code, 13 runs (120 to 141 atoms): 180 to 4,029 s each on 16 vCPUs (AMD EPYC, Intel Xeon).", "r²SCAN+rVV10 force constants by finite differences in the DFT code, 2 runs (3 to 21 atoms): 68 to 819 s each on 8 vCPUs (AMD EPYC).", "r²SCAN+rVV10 relaxation, with the learned potential PET-MAD choosing the steps (138 atoms): 208 s on 32 vCPUs (AMD EPYC).", "r²SCAN+rVV10 single point, with a search for lower electronic states (138 atoms): 87 s on 32 vCPUs (AMD EPYC).", "r²SCAN+rVV10 scan of a by-product's bond to the surface in the DFT code, with the learned potential PET-MAD choosing the steps (141 atoms): 70 s on one H100.", "r²SCAN+rVV10 scan of a by-product's bond to the surface in the DFT code, with the learned potential PET-MAD choosing the steps (141 atoms): 2,250 s on 16 vCPUs (Intel Xeon).", "r²SCAN+rVV10 force constants by finite differences in the DFT code, 2 runs (138 atoms): 541 to 1,530 s each on 32 vCPUs (AMD EPYC, Intel Xeon).", "rev-vdW-DF2 single point, with a search for lower electronic states (138 atoms): 84 s on 32 vCPUs (Intel Xeon).", "optB88-vdW single point, with a search for lower electronic states (138 atoms): 92 s on 32 vCPUs (Intel Xeon)."]}